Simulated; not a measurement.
{"formula": "K3PaSe4", "space_group": "Cmmm", "property": "band gap", "method": {"name": "HSE06, without phonons or spin–orbit coupling, but for the values that name the coupling", "program": "dft", "known_error": "In our three tests on gaps that end in an empty f level, HSE06 without spin–orbit coupling lay 0 to 1.1 eV above the measured optical gap."}, "notes": ["The change that spin–orbit coupling makes to the gap is from HSE06 made self-consistent with it.", "Coordinates of k are in the reciprocal axes of the conventional cell.", "The remaining notes are on the crystal's structure and ground state.", "Few compounds of Pa have been made, so a missing competing phase is likelier than usual."], "caution": "The crystal's structure or ground state is in some doubt; see the notes after the results.", "structure": {"cell": {"a": 9.173, "b": 12.664, "c": 4.34}, "sites": [["K", "2a", 0, 0, 0], ["K", "4f", 0.25, 0.25, 0.5], ["Pa", "2b", 0.5, 0, 0], ["Se", "4h", 0.294, 0, 0.5], ["Se", "4i", 0, 0.288, 0]], "relaxed_in": "r²SCAN+rVV10", "starting_structure": "a calculated one from the Open Quantum Materials Database"}, "values": {"band_gap_eV": 2.24, "gap_type": "indirect", "valence_top_at": "zone-boundary point k = (0, 1, 0)", "conduction_bottom_at": "zone-boundary point k = (0.5, 0.5, 0.5)", "least_direct_gap_eV": 2.48, "least_direct_gap_at": "zone-boundary point k = (0, 1, 0)", "band_gap_with_spin_orbit_eV": 2.01, "least_direct_gap_with_spin_orbit_eV": 2.3}, "ground_state": {"method": "r²SCAN+rVV10", "program": "dft", "energy_above_hull_meV_per_atom": 34, "band_gap_eV": 1.37, "band_gap_with_spin_orbit_eV": 1.12, "magnetic_order": "none"}, "notes_on_the_results": {"notes": ["The remaining notes are on the crystal's structure and ground state.", "The crystal lies 34 meV per atom above another structure of this formula, one built by analogy with a form of K₃USe₄, in space group P2/c."]}, "run_times": {"this_property": ["HSE06 single point with band energies (8 atoms, 54 k-points, bands at 6 k-points): 1.7 min on 16 vCPUs (AMD EPYC).", "HSE06 single point (8 atoms, 16 k-points): 21 s on 16 vCPUs (AMD EPYC).", "HSE06+SOC single point (8 atoms, 16 k-points): 2.3 min on 16 vCPUs (AMD EPYC).", "Together these used 70 vCPU-minutes."]}}